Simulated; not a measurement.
{"formula": "K3NaHg2F9", "space_group": "P-3m1", "property": "Bader charges", "method": {"name": "r²SCAN, with Bader's analysis of the density", "program": "our DFT code", "known_error": "In our tests on over 100 crystals, our DFT code's and VASP's mean charges of an element differed by 0.01 e in the median, and by about 0.3 e at most, in perchlorates, where our DFT code's match a calculation with all the electrons."}, "notes": ["Sites are numbered by element in the order of the structure's list, and are given only where an element's atoms differ by 0.05 e or more.", "A Bader charge is not an oxidation state: in a salt it's usually smaller, and in an alloy it also counts how the atoms share the space.", "Our own script averages the atoms' charges, and gives any maximum of the density on a bond between two like atoms of a non-metal or metalloid to those atoms.", "Electrons between the atoms, as in an electride, count as an atom's unless the density has a maximum there.", "The values leave out spin–orbit coupling.", "The remaining notes are on the crystal's structure and ground state.", "Without a U, r²SCAN can turn an insulating oxide or halide with moments into a metal.", "r²SCAN can give a metal moments that are too large, or that the real one lacks, and can choose the wrong order."], "caution": "The crystal's structure or ground state is in some doubt; see the notes after the results.", "values": {"mean_charges_e": {"K": 0.92, "Na": 0.9, "Hg": 1.44, "F": -0.73}, "charges_of_unlike_sites_e": {"F1": -0.69, "F2": -0.75}, "mean_basin_volumes_Å3": {"K": 21.5, "Na": 7.2, "Hg": 16.1, "F": 16.6}}, "structure": {"cell": {"a": 6.181, "c": 7.667}, "sites": [["K", "1a", 0, 0, 0], ["K", "2d", "1/3", "2/3", 0.3637], ["Na", "1b", 0, 0, 0.5], ["Hg", "2d", "1/3", "2/3", 0.8274], ["F", "3e", 0.5, 0, 0], ["F", "6i", 0.1661, 0.8339, 0.6669]], "relaxed_in": "r²SCAN", "starting_structure": "a calculated one from the Alexandria database"}, "ground_state": {"method": "r²SCAN", "program": "our DFT code", "energy_above_hull_meV_per_atom": 28, "magnetic_order": "ferromagnetic", "kind_of_order_is_decided_in_this_method": false}, "notes_on_the_results": {"notes": ["The remaining notes are on the crystal's structure and ground state.", "The magnetic order is undecided, since the lowest states are too close to rank with confidence.", "The Hg ions lie on a symmetry axis and, by a rough count from the net moment, may have their d level partly filled, and no run started from a Jahn–Teller distortion that alternates from ion to ion. So r²SCAN could have missed a gap that needs such a distortion, or an order of the orbitals or charges.", "The ground state's Fermi level lies about 0.2 eV below a gap of about 2.6 eV, with 1 hole between them for every 15 atoms."]}, "run_times": {"this_property": ["Our DFT code, r²SCAN single point with Bader charges (15 atoms, 486 k-points, spin-polarised): 46 s on 16 vCPUs (Intel Xeon)."]}}